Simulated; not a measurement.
{"formula": "K2LiAlCl6", "space_group": "Fm-3m", "property": "effective masses", "method": {"name": "r²SCAN without spin–orbit coupling or phonons, as the bare bands' conductivity masses, averaged over each edge's carriers at 300 K", "program": "The DFT code and BoltzTraP2 26.3.1", "known_error": "In our tests against HSE06 with spin–orbit coupling, r²SCAN's mean masses were 8% off for the electrons of 12 semiconductors and 13% off for the holes of nine, which were mostly too light."}, "notes": ["The distance to the next band is the least at one k-point, among the states within 0.1 eV of the edge.", "Spin–orbit coupling splits a degenerate valence top, and in our tests on nine cubic crystals made the holes' density-of-states mass 1.8 times lighter.", "The remaining notes are on the crystal's structure and ground state.", "The gap of a halide in r²SCAN is typically 25 to 35% too narrow, by our tests."], "values": {"electron_mass_mₑ": 0.59, "electron_density_of_states_mass_mₑ": 0.58, "effective_density_of_conduction_states_at_300_K_per_cm3": 1.1e+19, "conduction_bottom_at": "Γ", "distance_to_the_next_conduction_band_eV": 1.42, "hole_mass_mₑ": 1.8, "hole_density_of_states_mass_mₑ": 7.1, "effective_density_of_valence_states_at_300_K_per_cm3": 4.7e+20, "valence_top_at": "Γ", "distance_to_the_next_valence_band_eV": 0.0}, "structure": {"cell": {"a": 9.75}, "sites": [["K", "8c", 0.25, 0.25, 0.25], ["Li", "4a", 0, 0, 0], ["Al", "4b", 0.5, 0.5, 0.5], ["Cl", "24e", 0.2613, 0, 0]], "relaxed_in": "r²SCAN", "starting_structure": "a calculated one from the Alexandria database"}, "ground_state": {"method": "r²SCAN", "program": "dft", "energy_above_hull_meV_per_atom": 36, "magnetic_order": "none"}, "notes_on_the_results": {"notes": ["Three bands meet at the valence top, to within 5 meV."]}, "run_times": {"this_property": ["r²SCAN single point with band energies, 2 runs (10 atoms, 4×4×4 k-mesh): 8 s (bands at 16 k-points) and 18 s (bands at 84 k-points) on 4 vCPUs (Intel Xeon).", "r²SCAN single point with band energies, 3 runs (10 atoms, 4×4×4 k-mesh): from 5 s (bands at 155 k-points) to 15 s (bands at 320 k-points) on 16 vCPUs, summing to 27 s.", "BoltzTraP2, band interpolation and Boltzmann transport (10 atoms, 4 bands, 227 irreducible k-points): 7 s on 4 vCPUs (Intel Xeon).", "Together these used 9.4 vCPU-minutes."]}}